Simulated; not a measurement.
{"title": "Alkene elimination, on α-cristobalite SiO₂(101) with 4.9 single silanols per nm²: first Hf(NEt₂)₄ binds at O–H and loses NEt₂ as HNEt₂; and in this step the grafted group's NEt₂ loses an alkene", "sort": "alkene elimination", "process": "Steps of this sort occur in a precursor's thermal decomposition, as in chemical vapour deposition. These molecules and this surface are one of many combinations that were calculated for comparison, and need not be a working process.", "equation": "O–Hf(NEt₂)₃* → O–Hf(NHEt)(NEt₂)₂* + CH₂=CH₂", "notation": "A star marks what is bound to the surface. The atoms before a grafted atom count the surface's hydrogens that its ligands have taken, and it may be bonded to more. NEt₂ is diethylamido.", "surface": "α-cristobalite SiO₂(101) with 4.9 single silanols per nm², carrying the product of O–H* + Hf(NEt₂)₄ → O–Hf(NEt₂)₃* + HNEt₂. Its Hf atom is bonded to one O and one OH of the face's own", "molecules": ["Hf(NEt₂)₄, tetrakis(diethylamido)hafnium"], "series": [{"series": "on α-cristobalite SiO₂(101) with 4.9 single silanols per nm²: first M(NEt₂)₄ binds at O–H and loses NEt₂ as HNEt₂; and in this step the grafted group's NEt₂ loses an alkene", "what_changes": "the central atom M", "here": "Hf"}, {"series": "on α-cristobalite SiO₂(101) with 4.9 single silanols per nm²: first HfL₄ binds at O–H and loses L as HL; and in this step the grafted group's L loses an alkene", "what_changes": "the ligand L", "here": "NEt₂"}], "method": {"slab": "The slab was cut from the bulk crystal, with two sheets of tetrahedra. Its lowest layers are held at the bulk's places, and their cut bonds are capped with H. Its top was annealed with the learned potential PET-MAD-S 1.6, and r²SCAN+rVV10 then chose among several forms. The cell has r²SCAN+rVV10's own lattice constants. For this record DFT relaxed all but the 40 held atoms of the slab's 157 (HfSi₃₂C₁₂H₄₅N₃O₆₄), in a periodic cell of 12.86 by 12.86 Å at 99° (1.63 nm²) that is 27.5 Å high.", "dft": "Plane-wave PAW DFT in our DFT code, with a cutoff of 540 eV (around which the plane waves fade out), the Γ point alone, Gaussian smearing of 0.01 eV and a dipole correction. Each gas is one molecule in a box, at the same cutoff. Structures were converged on r²SCAN+rVV10's own forces, to 0.03 eV/Å unless a doubt says otherwise, by our optimiser, in which a learned potential only chooses the next point. Each energy is then a single point with a search for lower electronic states, magnetic ones included. The values in HSE06-D3(BJ), rev-vdW-DF2, RPBE and ωB97M-V are such single points on r²SCAN+rVV10's structures, and not those methods' own minima or saddles. RPBE has no dispersion term, so can put a state that dispersion binds, as it does a large adsorbed molecule, far too high.", "search": "Paths were searched with the potential PET-MAD (PET-MAD-S 1.6, learned from r²SCAN without spin), with D3(BJ) added. From 12 choices of reacting atoms it relaxed 224 poses with the bonds half made, tried to climb from 32 of them to saddles, and drove the bonds from 20 other starts, and found 45 paths, repeats included. The choices were of these sorts: through a ring of four atoms; with the hydrogen passed on by an OH bonded to one Si; with the hydrogen passed on by an OH bonded to one Hf and one Si. A second learned potential made 181 further searches for saddles. 10 of the lowest paths were then tried in DFT. The record gives one that runs downhill from the gas if there is one, and otherwise the lowest, preferring those without side reactions. Each saddle has a negative curvature in DFT, and was followed down on both sides. A lower path, or another reaction altogether, may exist.", "zero_point_terms": "They are harmonic, from the vibrations of 15 atoms at and around the reacting bonds, with all the others held. Each is for r²SCAN+rVV10's own states, and needn't suit a method whose value is between others.", "warnings": "The optimiser's points go through the program's interface for dynamics, which can warn of a trajectory's energy whenever the search jumps to an unrelated structure. A real change of electronic state at a given structure shows against its single point, and is then listed as a doubt."}, "known_errors": ["This sort of step hasn't been checked against measurements. Where 17 of our saddles' energies from the gas were set against experiments, mostly for small molecules on silicon and metals, r²SCAN+rVV10 was off by 0.38 eV on average (70% of their mean size), and too low in 16. On the same structures the error was 0.30 eV (55%) in rev-vdW-DF2, 0.28 eV (51%) in RPBE.", "In 97 random steps of this kind, searched with one potential, a second search with twice the tries found a path more than 0.1 eV lower, or one with no barrier, in 16, where barriers averaged 0.9 eV. Three slower ones hadn't ended, and neither search can find a mechanism that wasn't among its routes.", "On our structures, mostly of non-metals, VASP's single points repeated 133 of r²SCAN+rVV10's barriers to 0.008 eV on average (1% of their mean size), and 159 reaction energies to 0.012 eV (1%). A finer k-mesh moved such values by under 0.01 eV on average (under 1%), and by 0.17 eV at most.", "Energies are electronic ones, extrapolated to no smearing, with no zero-point, thermal or entropy terms and no spin–orbit coupling. They hold for this slab and coverage, and the slab's size wasn't varied for this case."], "doubts": ["Some of these results are doubtful; see the notes after them."], "reacting_bonds": {"site_and_mechanism": "with the hydrogen passed on by an OH bonded to one Hf and one Si", "bonds_to_form": ["O104–H157", "N145–H108"], "bonds_to_break": ["N145–C146", "C147–H157", "O104–H108"]}, "outcome": "Two saddles were found on the path.", "values": [{"quantity": "barrier", "definition": "The energy of saddle 2 less that of intermediate 2. It's the path's largest rise from a minimum to a later saddle.", "eV": {"r²SCAN+rVV10": 2.61, "HSE06-D3(BJ)": 2.72, "rev-vdW-DF2": 2.43, "RPBE": 2.36, "ωB97M-V": 2.93}, "agreement": "The slab's 4 methods with dispersion span 0.50 eV, or 19% of r²SCAN+rVV10's value.", "zero_point_term_to_add_eV": {"r²SCAN+rVV10": -0.24}}, {"quantity": "reverse barrier", "definition": "The energy of saddle 1 less that of intermediate 2. It's the largest such rise on the way back from the path's end.", "eV": null, "withheld_because": ["The largest rise on the way back undoes a change that came before the step's own saddle, so it isn't the equation's reverse."]}, {"quantity": "reaction energy", "definition": "The energy of the products apart less that of the surface before the step. It's negative where the step releases energy. The surface after was relaxed from this path's end, and may not be in its lowest form.", "eV": {"r²SCAN+rVV10": 1.25, "HSE06-D3(BJ)": 1.25, "rev-vdW-DF2": 1.14, "RPBE": 0.28, "ωB97M-V": 1.19}, "agreement": "The slab's 4 methods with dispersion agree on the sign, and span 0.11 eV, or 9% of r²SCAN+rVV10's value. RPBE, without dispersion, has the same sign as r²SCAN+rVV10.", "zero_point_term_to_add_eV": {"r²SCAN+rVV10": -0.14}}, {"quantity": "reaction energy to the lowest product found", "definition": "The same equation's energy, to the lowest product of a separate search over sites and conformers, which a learned potential proposed and DFT relaxed. No path to that product was calculated. This case's series take this value. Its route or site, before it relaxed: through a ring of four atoms. In it N115 is bonded to H126, C114 and Hf112; H126 is bonded to N115.", "eV": {"r²SCAN+rVV10": 0.86, "HSE06-D3(BJ)": 0.87, "rev-vdW-DF2": 0.77, "RPBE": 0.04, "ωB97M-V": 0.83}, "agreement": "The slab's 4 methods with dispersion agree on the sign, and span 0.10 eV, or 12% of r²SCAN+rVV10's value. RPBE, without dispersion, has the same sign as r²SCAN+rVV10."}, {"quantity": "reaction energy before anything leaves", "definition": "The energy of the path's end less that of the surface before the step.", "eV": {"r²SCAN+rVV10": 0.86, "HSE06-D3(BJ)": 0.86, "rev-vdW-DF2": 0.81, "RPBE": 0.66, "ωB97M-V": 0.78}, "agreement": "The slab's 4 methods with dispersion agree on the sign, and span 0.08 eV, or 9% of r²SCAN+rVV10's value. RPBE, without dispersion, has the same sign as r²SCAN+rVV10.", "zero_point_term_to_add_eV": {"r²SCAN+rVV10": -0.07}}, {"quantity": "desorption energy of what leaves", "definition": "The energy of the products apart less that of the path's end. It includes the surface's relaxation afterwards, and no barrier to it was searched for.", "eV": {"r²SCAN+rVV10": 0.39, "HSE06-D3(BJ)": 0.4, "rev-vdW-DF2": 0.33, "RPBE": -0.38, "ωB97M-V": 0.41}, "agreement": "The slab's 4 methods with dispersion agree on the sign, and span 0.08 eV, or 21% of r²SCAN+rVV10's value. RPBE, without dispersion, has the opposite sign to r²SCAN+rVV10.", "zero_point_term_to_add_eV": {"r²SCAN+rVV10": -0.07}}], "rate_constants": {"about": "log₁₀ of rates in s⁻¹ over one saddle at one site, by harmonic transition-state theory. Each takes its method's energies, and r²SCAN+rVV10's quantum vibrations of the atoms that the zero-point terms cover, with those under 50 cm⁻¹ raised to that. The spread is that of the methods with dispersion. It isn't the whole error, since tunnelling, other paths, anharmonic motion and the other atoms' entropy are left out. None is given where a barrier is too low for the theory, or from a molecule that the method binds by under 3kT. They haven't been checked against measurements, and aren't rates of growth or etching.", "tables": [{"of": "From intermediate 2 over saddle 2.", "rates": [{"celsius": 100, "log10_per_second": {"r²SCAN+rVV10": -19.3, "HSE06-D3(BJ)": -20.8, "rev-vdW-DF2": -16.9, "RPBE": -15.9, "ωB97M-V": -23.6}, "spread_in_decades": 6.7}, {"celsius": 200, "log10_per_second": {"r²SCAN+rVV10": -12.4, "HSE06-D3(BJ)": -13.6, "rev-vdW-DF2": -10.5, "RPBE": -9.7, "ωB97M-V": -15.8}, "spread_in_decades": 5.3}, {"celsius": 300, "log10_per_second": {"r²SCAN+rVV10": -7.9, "HSE06-D3(BJ)": -8.9, "rev-vdW-DF2": -6.4, "RPBE": -5.7, "ωB97M-V": -10.7}, "spread_in_decades": 4.3}, {"celsius": 400, "log10_per_second": {"r²SCAN+rVV10": -4.7, "HSE06-D3(BJ)": -5.6, "rev-vdW-DF2": -3.4, "RPBE": -2.8, "ωB97M-V": -7.1}, "spread_in_decades": 3.7}]}]}, "notes": ["Where two minima follow each other on the path, the saddle between them wasn't located. They can differ in conformation or in bonding."], "states": {"about": "All of these are r²SCAN+rVV10's, unless a key names another method. An atom's number is its place in the cell, and a bonded neighbour is any atom within about 1.3 times the sum of the covalent radii, which at a saddle can be a mere contact. Energies count from the surface before the step, with any arriving gas far away. An imaginary wavenumber is from DFT's curvature along a direction that the optimiser's model gave, so its size is a lower limit. Stiff vibrations are the harmonic ones above 1300 cm⁻¹, of the atoms around the reacting bonds alone. A slab's gap and edges are those of the whole thin slab at its k-points, surface states and underside included, so they aren't the material's own. Where a molecule has no bound empty level, its LUMO is a state of its box. The dipole is the whole cell's, and is positive where its positive end is on top.", "in_order": [{"state": "the surface before the step", "is": "a minimum", "energy_eV": 0.0, "lengths_Å": {"O104–H157": 3.97, "N145–H108": 2.46, "N145–C146": 1.46, "C147–H157": 1.09, "O104–H108": 0.97}, "bonded_neighbours_Å": {"O104": "H108 0.97, Si81 1.65, Hf112 2.52", "H108": "O104 0.97", "N145": "C144 1.46, C146 1.46, Hf112 2.05", "C146": "H154 1.10, H153 1.10, N145 1.46, C147 1.53", "C147": "H157 1.09, H155 1.09, H156 1.09, C146 1.53", "H157": "C147 1.09"}, "bader_charges_e": {"O104": -1.47, "H108": 0.63, "N145": -1.27, "C146": 0.4, "C147": 0.03, "H157": -0.01}, "gap_eV": {"r²SCAN+rVV10": 3.78, "HSE06-D3(BJ)": 4.58}, "band_edges_from_the_vacuum_eV": {"r²SCAN+rVV10": {"highest_filled": -4.93, "lowest_empty": -1.16}, "HSE06-D3(BJ)": {"highest_filled": -5.55, "lowest_empty": -0.97}}, "dipole_e_Å": 0.32}, {"state": "the path's start", "is": "a minimum", "energy_eV": 0.2, "lengths_Å": {"O104–H157": 2.59, "N145–H108": 2.58, "N145–C146": 1.46, "C147–H157": 1.09, "O104–H108": 0.97}}, {"state": "saddle 1", "is": "a saddle", "energy_eV": 0.36, "lengths_Å": {"O104–H157": 2.61, "N145–H108": 1.58, "N145–C146": 1.47, "C147–H157": 1.09, "O104–H108": 1.07}, "angles_deg": {"C147–H157–O104": 115, "H108–O104–H157": 68, "C146–N145–H108": 103, "O104–H108–N145": 141}, "imaginary_wavenumber_per_cm": 404, "bonded_neighbours_Å": {"O104": "H108 1.07, Si81 1.62, Hf112 2.38", "H108": "O104 1.07, Hf112 2.33", "N145": "C146 1.47, C144 1.47, Hf112 2.15", "C146": "H153 1.10, H154 1.10, N145 1.47, C147 1.51", "C147": "H156 1.09, H155 1.09, H157 1.09, C146 1.51", "H157": "C147 1.09"}, "bader_charges_e": {"O104": -1.53, "H108": 0.62, "N145": -1.26, "C146": 0.39, "C147": 0.02, "H157": 0.0}, "gap_eV": {"r²SCAN+rVV10": 4.11, "HSE06-D3(BJ)": 4.89}, "dipole_e_Å": 0.47}, {"state": "intermediate 1", "is": "a minimum", "energy_eV": -0.93, "lengths_Å": {"O104–H157": 2.65, "N145–H108": 1.02, "N145–C146": 1.49, "C147–H157": 1.09, "O104–H108": 2.23}}, {"state": "intermediate 2", "is": "a minimum", "energy_eV": -1.03, "lengths_Å": {"O104–H157": 2.91, "N145–H108": 1.02, "N145–C146": 1.49, "C147–H157": 1.09, "O104–H108": 2.23}, "bonded_neighbours_Å": {"O104": "Si81 1.59, Hf112 2.08", "H108": "N145 1.02", "N145": "H108 1.02, C144 1.48, C146 1.49, Hf112 2.33", "C146": "H153 1.09, H154 1.10, N145 1.49, C147 1.52", "C147": "H156 1.09, H157 1.09, H155 1.09, C146 1.52", "H157": "C147 1.09"}, "bader_charges_e": {"O104": -1.55, "H108": 0.43, "N145": -1.12, "C146": 0.34, "C147": 0.04, "H157": 0.02}, "gap_eV": {"r²SCAN+rVV10": 4.06, "HSE06-D3(BJ)": 4.78}, "dipole_e_Å": 0.7}, {"state": "saddle 2", "is": "a saddle", "energy_eV": 1.58, "lengths_Å": {"O104–H157": 1.17, "N145–H108": 1.02, "N145–C146": 2.2, "C147–H157": 1.45, "O104–H108": 2.37}, "angles_deg": {"C147–H157–O104": 175, "H108–O104–H157": 71, "C146–N145–H108": 88, "O104–H108–N145": 95}, "imaginary_wavenumber_per_cm": 880, "bonded_neighbours_Å": {"O104": "H157 1.17, Si81 1.63, Hf112 2.29", "H108": "N145 1.02", "N145": "H108 1.02, C144 1.46, Hf112 2.14", "C146": "H153 1.08, H154 1.08, C147 1.38", "C147": "H156 1.08, H155 1.09, C146 1.38", "H157": "O104 1.17"}, "bader_charges_e": {"O104": -1.49, "H108": 0.39, "N145": -1.2, "C146": 0.04, "C147": -0.18, "H157": 0.5}, "gap_eV": {"r²SCAN+rVV10": 3.63, "HSE06-D3(BJ)": 4.52}, "dipole_e_Å": 0.43}, {"state": "the path's end", "is": "a minimum", "energy_eV": 0.86, "lengths_Å": {"O104–H157": 0.98, "N145–H108": 1.02, "N145–C146": 3.55, "C147–H157": 2.35, "O104–H108": 2.34}, "bonded_neighbours_Å": {"O104": "H157 0.98, Si81 1.64, Hf112 2.52", "H108": "N145 1.02", "N145": "H108 1.02, C144 1.46, Hf112 2.05", "C146": "H153 1.08, H154 1.08, C147 1.33", "C147": "H155 1.08, H156 1.08, C146 1.33", "H157": "O104 0.98"}, "bader_charges_e": {"O104": -1.48, "H108": 0.36, "N145": -1.32, "C146": -0.07, "C147": -0.05, "H157": 0.62}, "gap_eV": {"r²SCAN+rVV10": 3.87, "HSE06-D3(BJ)": 4.78}, "dipole_e_Å": 0.31}, {"state": "the surface after the step", "is": "a minimum", "lengths_Å": {"O104–H157": 0.96, "N145–H108": 1.02, "O104–H108": 2.82}, "stiff_vibrations_per_cm": [1337, 1408, 1506, 2944, 3017, 3419, 3768], "bonded_neighbours_Å": {"O104": "H157 0.96, Si81 1.64, Hf112 2.52", "H108": "N145 1.02", "N145": "H108 1.02, C144 1.46, Hf112 2.05", "H157": "O104 0.96"}, "bader_charges_e": {"O104": -1.47, "H108": 0.36, "N145": -1.32, "H157": 0.63}, "gap_eV": {"r²SCAN+rVV10": 3.83, "HSE06-D3(BJ)": 4.62}, "band_edges_from_the_vacuum_eV": {"r²SCAN+rVV10": {"highest_filled": -5.02, "lowest_empty": -1.19}, "HSE06-D3(BJ)": {"highest_filled": -5.64, "lowest_empty": -1.02}}, "dipole_e_Å": 0.34}, {"state": "the leaving gas", "is": "a molecule of C₂H₄", "stiff_vibrations_per_cm": [1387, 1473, 1684, 3124, 3140, 3197, 3226], "bonded_neighbours_Å": {"C146": "H153 1.08, H154 1.08, C147 1.32", "C147": "H156 1.08, H155 1.08, C146 1.32"}, "bader_charges_e": {"C146": -0.03, "C147": -0.03}, "homo_lumo_gap_eV": {"r²SCAN+rVV10": 6.24, "HSE06-D3(BJ)": 7.1}}]}, "structures": {"about": "Positions in Å of the reacting groups and the atoms that hold them, with the vacuum along +z. The slab is periodic in its plane, so two bonded atoms may be printed a cell apart. The minima and saddles are r²SCAN+rVV10's.", "the path's start": "Si81 4.97 12.32 12.71; O104 4.60 11.63 14.16; H108 4.92 10.74 14.37; Hf112 2.49 11.67 15.60; C144 3.23 8.84 16.57; N145 3.64 10.24 16.55; C146 4.84 10.38 17.35; C147 5.36 11.80 17.46; H153 5.64 9.74 16.94; H154 4.65 9.99 18.37; H155 6.27 11.83 18.06; H156 4.62 12.45 17.93; H157 5.60 12.22 16.48", "saddle 1": "Si81 4.98 12.30 12.77; O104 4.59 11.72 14.23; H108 4.67 10.90 14.92; Hf112 2.58 11.76 15.51; C144 3.65 8.97 16.39; N145 4.05 10.38 16.27; C146 5.11 10.62 17.26; C147 5.64 12.04 17.27; H153 5.94 9.93 17.06; H154 4.74 10.37 18.26; H155 6.41 12.15 18.03; H156 4.84 12.75 17.50; H157 6.07 12.33 16.30", "saddle 2": "Si81 5.00 12.32 12.78; O104 4.64 11.75 14.26; H108 4.16 9.58 15.09; Hf112 2.63 11.68 15.36; C144 3.25 8.73 16.66; N145 3.71 9.92 15.94; C146 5.72 10.30 16.77; C147 6.53 11.01 15.90; H153 5.76 9.22 16.81; H154 5.29 10.77 17.64; H155 7.22 10.45 15.27; H156 6.84 12.01 16.18; H157 5.52 11.42 14.95", "the path's end": "Si81 5.00 12.35 12.73; O104 4.64 11.79 14.23; H108 4.22 9.79 15.37; Hf112 2.45 11.67 15.48; C144 3.34 8.92 16.96; N145 3.58 10.08 16.11; C146 7.03 10.88 16.16; C147 7.66 11.77 15.40; H153 7.08 9.82 15.94; H154 6.47 11.17 17.04; H155 8.22 11.47 14.52; H156 7.63 12.83 15.61; H157 5.39 11.56 14.80"}, "notes_on_the_results": {"doubts": ["The barrier counts from intermediate 2, in which a bond has already changed, and which lies 1.03 eV below the surface from which the reaction energy counts."]}, "run_times": ["search for the lowest product with the learned potential PET-MAD and D3(BJ), 2 runs (157 to 173 atoms): 1,293 to 1,316 s each on 16 vCPUs (AMD EPYC).", "first guesses at the step's saddles with the learned potential PET-MAD and D3(BJ), 2 runs (157 to 173 atoms): 672 to 710 s each on 16 vCPUs (AMD EPYC, Intel Xeon).", "relaxations with a learned potential, and not DFT, 2 runs (151 to 157 atoms): 34 to 65 s each on one shared H100.", "checks of the proposed structures with the learned potential PET-MAD and D3(BJ), 3 runs (157 to 173 atoms): 73 to 391 s each on 8 vCPUs (AMD EPYC, Intel Xeon).", "r²SCAN+rVV10 relaxation in our DFT code, with the learned potential PET-MAD choosing the steps, 11 runs (112 to 157 atoms): 40 to 189 s each on 16 vCPUs (AMD EPYC, Intel Xeon).", "r²SCAN+rVV10 single point in our DFT code, with a search for lower electronic states, 17 runs (112 to 157 atoms): 43 to 314 s each on 16 vCPUs (AMD EPYC, AMD EPYC 9755, Intel Xeon).", "r²SCAN+rVV10 relaxation of a molecule in our DFT code, with the learned potential PET-MAD choosing the steps (61 atoms): 201 s on 16 vCPUs (AMD EPYC).", "r²SCAN+rVV10 single point of a molecule in our DFT code, with a search for lower electronic states (61 atoms): 147 s on 16 vCPUs (AMD EPYC).", "search for the step's paths with the learned potential PET-MAD and D3(BJ) (157 atoms): 6,501 s on 16 vCPUs (AMD EPYC).", "searches for saddles and their ends with a learned potential, and not DFT, 3 runs (157 atoms): 68 to 151 s each on one shared H100.", "turning groups about their bonds, with no energies: 3 s on 4 vCPUs (Intel Xeon).", "r²SCAN+rVV10 search for saddles and their ends in our DFT code, with the learned potential PET-MAD choosing the steps (157 atoms): 2,003 s on 16 vCPUs (AMD EPYC).", "r²SCAN+rVV10 relaxation of a molecule in our DFT code, with the learned potential PET-MAD choosing the steps (6 atoms): 43 s on 8 vCPUs (AMD EPYC 9755).", "r²SCAN+rVV10 single point of a molecule in our DFT code, with a search for lower electronic states (6 atoms): 80 s on 8 vCPUs (Intel Xeon).", "rev-vdW-DF2 single point in our DFT code, with a search for lower electronic states, 2 runs (151 to 157 atoms): 90 to 160 s each on 16 vCPUs (AMD EPYC 9755, Intel Xeon).", "RPBE single point in our DFT code, with a search for lower electronic states, 2 runs (151 to 157 atoms): 36 to 48 s each on 16 vCPUs (AMD EPYC, Intel Xeon).", "HSE06-D3(BJ) single point in our DFT code, with a search for lower electronic states, 2 runs (151 to 157 atoms): 673 to 1,046 s each on 16 vCPUs (Intel Xeon).", "ωB97M-V single point in our DFT code, with a search for lower electronic states, 2 runs (151 to 157 atoms): 661 to 805 s each on 16 vCPUs (AMD EPYC, Intel Xeon).", "rev-vdW-DF2 single point of a molecule in our DFT code, with a search for lower electronic states (6 atoms): 13 s on 8 vCPUs (AMD EPYC).", "RPBE single point of a molecule in our DFT code, with a search for lower electronic states (6 atoms): 7 s on 8 vCPUs (AMD EPYC).", "HSE06-D3(BJ) single point of a molecule in our DFT code, with a search for lower electronic states (6 atoms): 17 s on 8 vCPUs (AMD EPYC).", "ωB97M-V single point of a molecule in our DFT code, with a search for lower electronic states (6 atoms): 39 s on 8 vCPUs (AMD EPYC).", "rev-vdW-DF2 single points on 5 structures in our DFT code, with a search for lower electronic states (157 atoms): 787 s on 16 vCPUs (Intel Xeon).", "RPBE single points on 5 structures in our DFT code, with a search for lower electronic states (157 atoms): 230 s on 16 vCPUs (AMD EPYC).", "HSE06-D3(BJ) single points on 5 structures in our DFT code, with a search for lower electronic states (157 atoms): 1,551 s on 16 vCPUs (Intel Xeon).", "a run of our DFT code that needed more memory (157 atoms): 6,406 s on 16 vCPUs (Intel Xeon).", "ωB97M-V single points on 5 structures in our DFT code, with a search for lower electronic states (157 atoms): 2,769 s on 32 vCPUs (Intel Xeon).", "r²SCAN+rVV10 force constants by finite differences in our DFT code, 6 runs (151 to 157 atoms): 775 to 2,152 s each on 16 vCPUs (AMD EPYC, Intel Xeon).", "r²SCAN+rVV10 force constants by finite differences in our DFT code (6 atoms): 79 s on 8 vCPUs (AMD EPYC)."]}